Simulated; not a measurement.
{"formula": "FePS3", "space_group": "C2/m", "property": "a calculation that gave no result", "of": {"calculation": "the phonons' Boltzmann equation", "settings": {"functional": "r2SCAN", "temperature": 300, "grain": 100}}, "method": {"name": "the phonons' Boltzmann equation, for the crystal as relaxed in r²SCAN+rVV10", "program": "dft"}, "notes": ["The remaining notes are on the crystal's structure and ground state.", "r²SCAN's large moments can open a gap in a chalcogenide or pnictide of Fe, Co or Ni that is really a metal, as FeSe is, though a real gap may also be over twice as wide.", "r²SCAN+rVV10 can choose the wrong magnetic order, or give one to a crystal that really has none."], "caution": "Some of these results are doubtful; see the notes after them.", "structure": {"cell": {"a": 5.864, "b": 10.302, "c": 6.697, "beta": 107.3}, "sites": [["Fe", "4g", 0, 0.1762, 0], ["P", "4i", 0.4467, 0, 0.829], ["S", "4i", 0.239, 0, 0.2395], ["S", "8j", 0.2476, 0.3336, 0.2481]], "relaxed_in": "r²SCAN+rVV10", "starting_structure": "a measured one from the Crystallography Open Database"}, "ground_state": {"method": "r²SCAN+rVV10", "program": "dft", "energy_above_hull_meV_per_atom": 6, "magnetic_order": "antiferromagnetic"}, "notes_on_the_results": {"notes": ["The conductivity isn't settled, since the fitted force constants miss the cubic forces by 28.0%, where the limit is 25%. That is a failure of the fit, which in a magnet or a metal can come of the electrons changing their state as the atoms move."]}, "run_times": {"this_calculation": ["Drawing of randomly displaced supercells: 2 s on 4 vCPUs (Intel Xeon).", "r²SCAN+rVV10 single point, 74 runs (spin-polarised): from 65 s (60 atoms, 12 k-points) to 11 min (100 atoms, 12 k-points) on 16 vCPUs (AMD EPYC), summing to 5.2 h.", "PBEsol+U single point, 6 runs (20 atoms, spin-polarised): from 9 s to 36 s (both of those: 30 k-points) on 4 vCPUs (AMD EPYC), summing to 2.5 min.", "PBEsol+U search for the lowest filling of the orbitals, 3 runs (20 atoms, 9 k-points, spin-polarised, light settings): 38 to 71 s each on 4 vCPUs (AMD EPYC), summing to 2.9 min.", "PBEsol+U relaxation, 4 runs (20 atoms, spin-polarised): from 13 s (30 k-points, 2 steps) to 60 s (30 k-points, 9 steps) on 16 vCPUs, summing to 2.5 min.", "PBEsol+U single point with band energies, 3 runs (20 atoms, 120 k-points, spin-polarised): from 32 s (bands at 30 k-points) to 56 s (bands at 82 k-points) on 16 vCPUs (AMD EPYC), summing to 2.1 min.", "PBEsol+U DFPT permittivity and Born charges with their ground state (20 atoms, 45 k-points, 504-point k-mesh for the field's response in a reduced basis, spin-polarised): 6.3 min on 32 vCPUs (AMD EPYC).", "phono3py, harmonic phonons, after a fit of force constants to given forces (10 atoms, 990 q-points): 52 s on 16 vCPUs (Intel Xeon).", "Together these used 88 vCPU-hours."]}}